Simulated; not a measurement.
{"formula": "ZrO2", "space_group": "P4_2/nmc", "property": "orbital make-up of the electronic states", "method": {"name": "r²SCAN, with Löwdin's projections of the states", "program": "our DFT code", "known_error": "In our tests on 61 crystals, our DFT code and VASP agreed within 0.05 eV on a centre and 1 point on a share nine times in ten, but another choice of orbitals often changes a share by 10 to 60% of itself, and typically moves a centre by 0.1 eV, or by 0.3 for an early metal's d and 0.7 for a metal's p."}, "notes": ["Our DFT code projects the states on free atoms' orbitals, made orthogonal by Löwdin's method, and our own script averages over energy, so counts and shares are approximate.", "A shell's centre is the mean energy of the middle 80% of its filled states, over all its element's atoms, and its marks are the means around their 10% and 90% points. Its count includes its share of the bonds, so a formally empty shell has one too.", "What a shell has below the lowest energy that is counted, as in the 2s bands of N, O and F, is left out, so its count can be short.", "Energies are from the valence-band top, and states are counted down to −12 eV. A shell may have gaps between its marks, so its centre is a mean and needn't be a level. Weight in a distant band can pull a mark far out, and the centre too.", "The shares of the highest filled and the lowest empty state are means over any states that are degenerate with them. Those within 0.3 eV can differ, since a flatter band nearby can outweigh that state.", "The rest of the states lies in shells that aren't named, such as most elements' outer s, or in no orbital, as between the atoms. Most metals' empty p shells aren't projected on, so their neighbours' counts and shares take in part of that weight.", "The remaining notes are on the crystal's structure and ground state.", "The gap in r²SCAN is typically 20 to 30% too narrow, by our tests."], "structure": {"origin_choice": 2, "cell": {"a": 3.601, "c": 5.228}, "sites": [["Zr", "2a", 0.75, 0.25, 0.75], ["O", "4d", 0.25, 0.25, 0.0532]], "relaxed_in": "r²SCAN", "starting_structure": "a calculated one from the Materials Project"}, "values": {"filled_shells": {"Zr 4d": {"electrons_per_atom": 1.7, "centre_eV": -3.09, "lower_mark_eV": -4.3, "upper_mark_eV": -0.9}, "O 2p": {"electrons_per_atom": 4.9, "centre_eV": -2.1, "lower_mark_eV": -4.1, "upper_mark_eV": -0.4}}, "shares_within_0.3_eV_of_the_valence_band_top_percent": {"O 2p": 95, "Zr 4d": 3, "the rest": 2}, "shares_within_0.3_eV_of_the_conduction_band_bottom_percent": {"Zr 4d": 97, "O 2p": 3, "the rest": 1}, "shares_of_the_highest_filled_state_percent": {"O 2p": 96, "Zr 4d": 2, "the rest": 2}, "shares_of_the_lowest_empty_state_percent": {"Zr 4d": 100}}, "ground_state": {"method": "r²SCAN", "program": "our DFT code", "energy_above_hull_meV_per_atom": 27, "magnetic_order": "none"}, "notes_on_the_results": {"notes": ["The remaining notes are on the crystal's structure and ground state.", "The crystal lies 27 meV per atom above another structure of this formula, a measured one (COD 2300296) in space group P2_1/c."]}, "run_times": {"this_property": ["Our DFT code, r²SCAN single point with density of states (6 atoms, 245 k-points, 2,475-point k-mesh for the density of states): 20 s on 4 vCPUs (Intel Xeon)."]}}